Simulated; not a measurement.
{"formula": "LaZn4Ge3", "space_group": "P4/mmm", "property": "plasma frequency and Fermi velocity", "method": {"name": "r²SCAN", "program": "The DFT code and BoltzTraP2 26.3.1", "known_error": "In our tests on 28 metals, its plasma frequencies missed the measured ones by 13% in the median and were mostly too high, most of all in the magnets Fe and FeSn, at 1.7 and 2.6 times the measured."}, "notes": ["BoltzTraP2 interpolated the bands from 324 irreducible k-points. The sums over the Fermi surface are at 300 K, without spin–orbit coupling. The plasma frequency is Drude's, unscreened. All electrons are taken to have one mean free path λ, which isn't calculated. Correlations that make electrons heavier are left out."], "values": {"plasma_frequency_eV": 4.16, "rms_fermi_velocity_1e5_m_per_s": 7.58, "resistivity_times_mean_free_path_1e-16_ohm_m2": 23.2, "lowest_plasma_frequency_eV": 2.42, "highest_plasma_frequency_eV": 4.8, "resistivity_times_mean_free_path_along_best_axis_1e-16_ohm_m2": 18.2, "resistivity_times_mean_free_path_along_worst_axis_1e-16_ohm_m2": 52.2}, "structure": {"cell": {"a": 4.475, "c": 7.589}, "sites": [["La", "1a", 0, 0, 0], ["Zn", "4i", 0, 0.5, 0.3266], ["Ge", "1b", 0, 0, 0.5], ["Ge", "2h", 0.5, 0.5, 0.1615]], "relaxed_in": "r²SCAN", "starting_structure": "a calculated one from the Alexandria database"}, "ground_state": {"method": "r²SCAN", "program": "dft", "energy_above_hull_meV_per_atom": 66, "magnetic_order": "none"}, "notes_on_the_results": {"notes": ["The plasma frequency is 4.80 eV in the ab plane and 2.42 along c, with a root mean square of 4.16. On their own k-mesh, these sums have 0.22 states per eV and atom at the Fermi level.", "The resistivity times λ is 18.2 × 10⁻¹⁶ Ω m² in the ab plane and 52.2 along c, with a harmonic mean of 23.2."]}, "run_times": {"this_property": ["r²SCAN single point with band energies, 2 runs (8 atoms, 294 k-points): 8 s (bands at 60 k-points) and 10 s (bands at 147 k-points) on 4 vCPUs (AMD EPYC).", "r²SCAN single point with band energies, 3 runs (8 atoms, 294 k-points): from 10 s (bands at 324 k-points) to 12 s (bands at 320 k-points) on 16 vCPUs, summing to 32 s.", "BoltzTraP2, band interpolation and Boltzmann transport, 3 runs (8 atoms, 5 bands): from 6 s (60 irreducible k-points) to 9 s (324 irreducible k-points) on 4 vCPUs (AMD EPYC), summing to 22 s.", "Together these used 11 vCPU-minutes."]}}